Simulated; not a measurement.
{"formula": "CrMn2Pd9", "space_group": "P4/mmm", "property": "altermagnetism and spin splitting", "method": {"name": "r²SCAN", "program": "dft", "known_error": "Its classing of a given order agreed with a second analysis for all 137 antiferromagnets in our tests, so it is as sure as the calculated order and structure."}, "notes": ["The remaining notes are on the crystal's structure and ground state.", "r²SCAN puts the magnetic metals Cr, Fe and Co too low in energy beside many of their compounds, so one that has been made can seem unstable, most of all where that element is among its competing phases.", "r²SCAN can give a metal moments that are too large, or that the real one lacks, and can choose the wrong order."], "values": {"is_altermagnet": false, "largest_spin_moment_within_a_sphere_μB": 4.23}, "structure": {"cell": {"a": 3.896, "c": 11.712}, "sites": [["Cr", "1a", 0, 0, 0], ["Mn", "2g", 0, 0, 0.3336], ["Pd", "1c", 0.5, 0.5, 0], ["Pd", "2e", 0, 0.5, 0.5], ["Pd", "2h", 0.5, 0.5, 0.3328], ["Pd", "4i", 0, 0.5, 0.1654]], "relaxed_in": "r²SCAN", "starting_structure": "a calculated one from the Alexandria database"}, "ground_state": {"method": "r²SCAN", "program": "dft", "energy_above_hull_meV_per_atom": 7, "magnetic_order": "antiferromagnetic"}, "notes_on_the_results": {"notes": ["In the calculated order, spins are opposed in all of the Cr–Cr pairs at 3.90 Å and in 4/5 of the Mn–Mn pairs at 3.90 Å. The real crystal's pattern can be another.", "It isn't an altermagnet, since a translation takes one spin's atoms to the other's, which makes the two spins' bands the same at every k-point. None of the orders that were searched is one."]}}